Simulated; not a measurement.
{"formula": "Eu4Sb2O", "space_group": "I4/mmm", "property": "Mössbauer parameters", "of": {"nucleus": "151Eu"}, "method": {"name": "r²SCAN+rVV10", "program": "dft", "known_error": "In our tests its isomer shifts missed 26 measured ones by 1.3 mm/s on average, of a range of 14."}, "notes": ["The parameters are for atoms at rest. Velocities are for the γ ray of 21.54 keV. The coupling is eQVzz, for the ground level's tabulated quadrupole moment Q of +903 mb (Stone, IAEA, INDC(NDS)-0833, 2021). A site's number counts its element's sites in the structure's order.", "The isomer shift is against EuF₃, from the density at the nucleus by a straight line that is fitted to the measured shifts of 26 sites. It spreads the shifts of Eu(II) about half as widely again as they are measured. For Eu(III) it has held only in oxides and a fluoride. Beside Cl and Br, r²SCAN left that ion partly divalent, and its shift 4 mm/s too low. We haven't compared this nucleus's calculated couplings with measured ones.", "Spin–orbit coupling is left out, which can move the gradients at and beside Eu and Sb. In our tests it moved some heavy elements' by next to nothing, and Bi's in Bi₂Se₃ by over half.", "The gradients are those of the magnetic state, whose order, uneven filling of the orbitals or slight distortion can give a site a gradient or an asymmetry that the structure's symmetry forbids.", "In a metal, Eu that is really trivalent or of intermediate valence can come out too nearly divalent, with a shift that is several mm/s too low.", "The remaining notes are on the crystal's structure and ground state.", "r²SCAN can make the volume of a compound of divalent Eu 5% too small."], "caution": "The crystal's structure or ground state is in some doubt; see the notes after the results.", "structure": {"cell": {"a": 4.839, "c": 16.73}, "sites": [["Eu", "4c", 0, 0.5, 0], ["Eu", "4e", 0, 0, 0.1661], ["Sb", "4e", 0, 0, 0.3618], ["O", "2a", 0, 0, 0]], "relaxed_in": "r²SCAN+rVV10", "starting_structure": "a calculated one from the Materials Project"}, "values": {"sites": {"Eu1": {"isomer_shift_mm_per_s": -8.1, "quadrupole_coupling_mm_per_s": -29.34, "Vzz_1e21_V_per_m2": -23.3, "asymmetry": 0.2, "Vzz_axis": "at right angles to c (towards a neighbouring O)"}, "Eu2": {"isomer_shift_mm_per_s": -11.2, "quadrupole_coupling_mm_per_s": -4.15, "Vzz_1e21_V_per_m2": -3.3, "asymmetry": 0, "Vzz_axis": "along c (towards a neighbouring O)"}}, "mean_isomer_shift_mm_per_s": -9.7}, "ground_state": {"method": "r²SCAN+rVV10", "program": "dft", "energy_above_hull_meV_per_atom": 0, "magnetic_order": "ferromagnetic"}, "notes_on_the_results": {"notes": ["No hyperfine field is given, since in our tests at Eu and Gd its contact part was 3 to 8 times the whole measured field.", "The remaining notes are on the crystal's structure and ground state.", "r²SCAN puts europium's filled 4f states too high, which often closes a gap, and then makes its magnetic order unreliable. In that functional the crystal's electrons nearly fill whole bands, so the real one may well be a semiconductor.", "Spin–orbit coupling takes the ground state's density of states at the Fermi level from 0.08 to 0.22 per eV per atom.", "r²SCAN+rVV10 can choose the wrong magnetic order in a metal."]}, "run_times": {"this_property": ["r²SCAN+rVV10 single point with electric field gradients, 2 runs (7 atoms, spin-polarised): 50 s (1,125 k-points) and 67 s (2,304 k-points) on 16 vCPUs (AMD EPYC)."]}}